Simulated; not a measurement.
{"formula": "GaPO4", "space_group": "C222_1", "property": "electric field gradients and quadrupole couplings", "method": {"name": "r²SCAN", "program": "dft", "known_error": "In our tests on 74 crystals, 83 quadrupole couplings of various elements lay typically 10% from the measured ones, and within 25% four times in five, though small ones can be far off."}, "notes": ["The gradients are for atoms at rest. Vzz is the tensor's principal value of largest size. A coupling is the size of eQVzz/h, for the isotope's tabulated quadrupole moment Q (Stone, IAEA, INDC(NDS)-0833, 2021). A site's number counts its element's sites in the structure's order.", "The remaining notes are on the crystal's structure and ground state.", "A real form can lie above another if it is made at high pressure or temperature. DFT can also misrank two forms, as r²SCAN puts rutile above anatase, and hcp Co above bcc.", "The gap in r²SCAN is typically 20 to 30% too narrow, by our tests."], "caution": "Some of these results are doubtful; see the notes after them.", "values": {"sites": {"Ga": {"Vzz_1e21_V_per_m2": -1.6, "asymmetry": 0.45, "Vzz_axis": "at 46° to its shortest bond (to O)", "isotope": "69Ga", "quadrupole_coupling_size_MHz": 6.63, "highest_NQR_line_MHz": 3.42}, "P": {"Vzz_1e21_V_per_m2": 0.53, "asymmetry": 0.89}, "O1": {"Vzz_1e21_V_per_m2": 11.2, "asymmetry": 0.36, "isotope": "17O", "quadrupole_coupling_size_MHz": 6.96, "highest_NQR_line_MHz": 2.04}, "O2": {"Vzz_1e21_V_per_m2": 11.2, "asymmetry": 0.36, "isotope": "17O", "quadrupole_coupling_size_MHz": 6.94, "highest_NQR_line_MHz": 2.03}}}, "structure": {"cell": {"a": 6.963, "b": 6.986, "c": 6.887}, "sites": [["Ga", "4a", 0.1842, 0, 0], ["P", "4b", 0, 0.3198, 0.25], ["O", "8c", 0.0272, 0.1984, 0.0664], ["O", "8c", 0.1773, 0.4463, 0.2827]], "relaxed_in": "r²SCAN", "starting_structure": "a measured one from the Crystallography Open Database"}, "ground_state": {"method": "r²SCAN", "program": "dft", "energy_above_hull_meV_per_atom": 8, "magnetic_order": "none"}, "notes_on_the_results": {"notes": ["By Löwdin's projections, Ga's p orbital along the axis of Vzz holds 0.39 electrons, and the two across it 0.38 each on average. These counts move charge from anions to cations, so they compare only between sites with like neighbours, and to about 0.03 electron. In our tests an imbalance of under 0.2 electron followed the gradient poorly.", "Where the asymmetry is near 1, Vzz's sign and axis say little.", "The remaining notes are on the crystal's structure and ground state.", "The crystal lies 8 meV per atom above another structure of this formula, a measured one (COD 1518035) in space group P3_121."]}, "run_times": {"this_property": ["r²SCAN single point with electric field gradients (12 atoms, 216 k-points): 10 s on 4 vCPUs (AMD EPYC).", "r²SCAN single point (12 atoms, 216 k-points): 18 s on 4 vCPUs (AMD EPYC).", "Together these used 1.9 vCPU-minutes."]}}